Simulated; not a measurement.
{"step": "RuCl2(CO)3* → RuCl2(CO)2* + CO*", "covered_by": "O*, 8 in the cell, or 7.9 a nm²", "face": "Ru(0001)", "about": "Part of a network of reactions for the thermal atomic layer deposition of Ru on itself. The slab was cut from the crystal at rev-vdW-DF2's lattice (a = 2.711, c = 4.276 Å), and is 6.4 Å thick, with its lowest 50% of atoms held. In rev-vdW-DF2's tests of this slab with Cl, CO and an adatom, a finer k-mesh than the energies' moved an energy of adsorption by up to 0.01 eV (0.5%), a wider cell (where the site was the same) by 0.01 eV (0.6%), and more held layers by 0.07 eV (3.3%), where the percentages are of those energies' mean size.", "method": "Plane-wave PAW DFT in our DFT code. rev-vdW-DF2 made the structures and vibrations, from starts that learned potentials proposed, and r²SCAN+rVV10, optB88-vdW and RPBE are single points on those structures. optB88-vdW is close kin to rev-vdW-DF2, so their agreement shows little. RPBE has no dispersion, so it binds large fragments too weakly, to the slab and to each other. A star marks what is adsorbed. Energies are electronic, with no zero-point energy unless they say so. PET-MAD ran with D3 dispersion. The slab is Ru64, with its lowest 32 atoms held, in a cell of 1.02 nm² by 25 Å, with a dipole correction. Its k-mesh is 2×2 shifted for structures and 3×3 shifted for energies, which are extrapolated from a Gaussian smearing of 0.2 eV. Each energy had a search for lower electronic states. rev-vdW-DF2's also tested for a magnet, and the other methods have spin only where it found one. In a bond or a structure the slab's atoms are marked (s) and the layer's (l), and z is from the slab's highest atom under the layer alone. Atoms count as bonded within 1.22 times the sum of their covalent radii plus 0.1 Å, and hollows of different stacking aren't told apart. Wavenumbers are with the slab held still, so by the reduced mass the stretch of a bond to one of its atoms is too low, by up to about half where that atom is much the lighter. The layer is held still too, so the stretch of a heavy atom's bond to one of its light atoms can be several times too low. The layer's copies are spectators, and whatever the equation names is added to them. Every structure has that same count, which stay whole on the slab but are arranged anew, and its energy is taken against the layer alone, as its own search arranged it, which needn't be the lowest way. What is added can squeeze the spectators into the rest of a small cell, which can cost more than on a wide face at this coverage. Only a metal atom that is added, bare or in a complex, may bond to spectators, and not if one of its ligands is their like. Any other bond to one counts as another species, and so as another step. Whether such a layer would form, or last at a process's temperature, isn't tested here. Each reactant and product is at its lowest found, in a cell of its own with the whole layer. But RuCl2(CO)3* was sought by landing the free molecule, so a lower form may lie behind a barrier. A path may pass through such a form, and the values still count from the given one.", "the_layer_alone_in_rev-vdW-DF2": {"copies_by_their_bonds": {"O to 3 Ru": 8}}, "search": "The learned potential PET-MAD began 18 scans and 40 guesses with the bonds half made, tried tops in 80 further arrangements of the spectators, and refined the lowest. DFT tried 3 of its lowest paths, and a lower one may exist. Moves between sites, of the spectators too, are taken to be faster than the step.", "known_errors": ["Against 15 barriers of small molecules on Ru, Rh, Ir and NiAl, derived from measurements (three are those of functionals that match molecular beams, one of them RPBE), the mean absolute error was 0.41 eV (46% of the mean size) in rev-vdW-DF2, 0.50 (55%) in r²SCAN+rVV10, 0.35 (39%) in optB88-vdW and 0.16 (18%) in RPBE. On average rev-vdW-DF2 put the 7 from the gas 0.56 eV (77%) too low, the 5 splittings on the surface 0.29 eV (31%) too low and the 3 recombinations 0.28 eV (22%) too high. In rev-vdW-DF2, 29 differences between them of over 0.2 eV (0.87 on average) were 58% off, and 86% had the right sign. So rev-vdW-DF2 missed our pass mark (0.2 eV and 25%, with differences under 50% off and 85% right in sign). RPBE met it. Trends between faces are barely tested. No measured case had a halogen, a precursor or a large ligand, or was on Mo or a silicide.", "In all 26 whole reactions that were checked against tabulated enthalpies (of metal halides, carbonyls and RuO₄), all four methods put the way from the gaseous precursor to the film too far uphill, by a mean 1.6 to 1.9 eV a molecule (47% to 57% of the mean size). Their spread doesn't show this error, and how it's shared among the steps is unknown.", "That check is of clean faces. Among spectators only two values were checked, water's binding among O on Ru and CO's barrier to burning among O on Rh (with 0.44 of a layer, against the measured 0.5), and the mean absolute error was 0.18 eV (20% of the mean size) in rev-vdW-DF2, 0.33 (37%) in r²SCAN+rVV10, 0.18 (21%) in optB88-vdW and 0.27 (30%) in RPBE. These are too few for a pass.", "A lower arrangement may exist. A fragment that is no step's reactant has seldom had such a start.", "Of 161 random states and tops on covered faces, a search twice as long from another seed found one lower by over 0.1 eV for 29 (18%), by 1.12 eV at most, and only a higher one for 25. It found one for 1 of the 2 that had none.", "In 14 random cases with no spin in the narrower cells, VASP's r²SCAN+rVV10 gave the saddles' heights over their two ends within 0.008 eV of this program's on average (1.0% of their mean size), and 0.04 eV at worst."], "outcome": "The top is a saddle that was converged on DFT's forces, with a negative curvature along its mode. DFT relaxations from its two sides gave the structures before and after it. Those could stop at 0.05 eV/Å, so either may be a shelf and no true minimum.", "top_above_the_reactants_eV": {"covered": {"rev-vdW-DF2": 0.52, "r²SCAN+rVV10": 0.5, "optB88-vdW": 0.52, "RPBE": 0.52, "range": "0.02 eV, 4% of their mean size (0.02 eV without RPBE)"}, "clean": {"rev-vdW-DF2": 0.2, "r²SCAN+rVV10": 0.15, "optB88-vdW": 0.2, "RPBE": 0.19}}, "top_above_the_free_molecule_eV": {"covered": {"rev-vdW-DF2": -2.34, "r²SCAN+rVV10": -2.89, "optB88-vdW": -2.24, "RPBE": 0.18, "range": "3.07 eV, 161% of their mean size (0.65 eV without RPBE)", "signs": "differ, but only by RPBE's"}, "clean": {"rev-vdW-DF2": -4.63, "r²SCAN+rVV10": -5.22, "optB88-vdW": -4.54, "RPBE": -2.5}}, "rise_of_the_top_from_the_clean_face_eV": {"rev-vdW-DF2": 2.29, "r²SCAN+rVV10": 2.33, "optB88-vdW": 2.31, "RPBE": 2.68, "range": "0.39 eV, 16% of their mean size (0.04 eV without RPBE)", "signs": "agree"}, "entrance": "PET-MAD pressed the molecule through the layer onto the slab and lifted it off in several ways, and DFT relaxed only the highest point of the lowest one or two, with the height of its centre held and springs that keep its bonds from stretching far, which can raise it. A point whose layer then moved by over 0.8 Å is passed over, so the easiest way in may be lower. It lay 3.9 Å from the slab, and at -0.34 eV against the free molecule in rev-vdW-DF2. So no clear barrier over the gas was seen, but the potential may hide one further in.", "rates": {"about": "By transition-state theory, at kT/h over the highest in free energy of the top and the two sides, with no tunnelling, diffusion or count of equivalent paths. Where two fragments meet, a constant is per site, and is to be multiplied by both coverages. The adsorbate's atoms vibrate harmonically on a rigid slab, with imaginary modes and those under 50 cm⁻¹ raised to that, which understates the entropy of what is loosely bound. They leave out the layer's own vibrations and the entropy of its arrangements. The products apart have no energy here, so no rise to them is counted.", "°C": [200, 300, 400], "forward": {"rev-vdW-DF2_zero_point_change_to_the_top_eV": -0.01, "rev-vdW-DF2_prefactor_over_the_top_at_300_°C_per_s": "3.3e+12", "log10_rate_constant_per_s": {"rev-vdW-DF2": [7.1, 8.0, 8.7], "r²SCAN+rVV10": [7.2, 8.2, 8.8], "optB88-vdW": [7.0, 8.0, 8.7], "RPBE": [7.1, 8.0, 8.7], "range": [0.2, 0.2, 0.1], "range_without_RPBE": [0.2, 0.2, 0.1]}}, "from_the_gas": {"about": "Of an ideal gas that is trapped at every collision, and then either leaves or takes this step, on 15 sites a nm². It assumes a free way to where the path begins, which may be a ready hole in the layer, so the real chance may be orders of magnitude lower.", "collisions_per_site_and_s_at_10_Pa": [5000.0, 4600.0, 4200.0], "log10_chance_per_collision_if_the_way_in_is_free": {"rev-vdW-DF2": [0.0, 0.0, 0.0], "r²SCAN+rVV10": [0.0, 0.0, 0.0], "optB88-vdW": [0.0, 0.0, 0.0], "RPBE": [-8.6, -8.1, -7.8], "range": [8.6, 8.1, 7.8], "range_without_RPBE": [0.0, 0.0, 0.0]}}}, "in_rev-vdW-DF2": {"apart": {"RuCl2(CO)3*": "Ru to 3 Ru; C to 1 Ru (×2); Cl to 2 Ru (×2)", "CO*": "C to 1 Ru"}, "along_the_path": {"before": {"eV_against_the_top_on_the_structures_mesh": -0.51, "parting_Ru1–C6_Å": 1.98, "bonded": "Ru to 3 Ru; C to 1 Ru (×2); Cl to 2 Ru (×2)"}, "top": {"eV_against_the_top_on_the_structures_mesh": 0.0, "parting_Ru1–C6_Å": 3.25, "bonded": "Ru to 3 Ru; C to 3 Ru; Cl to 2 Ru; Cl to 3 Ru"}, "after": {"eV_against_the_top_on_the_structures_mesh": -0.01, "parting_Ru1–C6_Å": 3.42, "bonded": "Ru to 3 Ru; C to 3 Ru; Cl to 2 Ru; Cl to 3 Ru"}}, "at_the_top": {"bonds_to_the_slab_Å": {"Ru1–Ru(s)": [2.58, 2.79, 2.84], "C6–Ru(s)": [1.96, 2.39, 2.42], "Cl8–Ru(s)": [2.49, 2.57], "Cl9–Ru(s)": [2.48, 2.58, 2.81]}, "own_bonds_Å": {"Ru1–C2": 1.88, "C2–O3": 1.16, "Ru1–C4": 1.91, "C4–O5": 1.15, "C6–O7": 1.17, "Ru1–Cl8": 2.54, "Ru1–Cl9": 2.51}, "bader_charge_e": -0.73, "bader_charges_e": {"Ru1": 0.61, "C2": 0.86, "O3": -1.08, "C4": 0.97, "O5": -1.07, "C6": 0.77, "O7": -1.05, "Cl8": -0.37, "Cl9": -0.38}, "work_function_eV": {"the_layer_alone": 6.06, "with_it": 6.08}, "wavenumbers_cm-1": "61i 48 68 77 87 99 119 124 134 158 161 175 202 213 223 252 362 373 403 405 446 465 503 520 1856 1930 2023", "to_the_nearest_spectators_Å": ["C6–O(l) 2.75", "Cl8–O(l) 2.98", "O3–O(l) 3.02"], "structure_Å": "Ru1 0.00 0.00 2.13; C2 1.27 1.33 2.47; O3 2.02 2.07 2.97; C4 -0.70 0.43 3.85; O5 -1.12 0.72 4.88; C6 -2.59 1.90 1.62; O7 -2.90 2.09 2.73; Cl8 1.56 -2.01 2.15; Cl9 -1.73 -1.82 2.03; Ru(s) 1.09 1.28 -0.10; Ru(s) -1.52 1.28 0.10; Ru(s) -0.23 -1.05 -0.22; Ru(s) -4.28 1.30 0.00; Ru(s) -2.90 3.62 -0.01; Ru(s) 2.40 -1.08 -0.01; Ru(s) 1.14 -3.34 -0.01; Ru(s) -1.59 -3.34 -0.04; Ru(s) -2.89 -1.08 -0.04; O(l) -1.57 4.42 1.22; O(l) 3.75 -0.24 1.15; O(l) 1.14 4.36 1.20"}}, "doubts": ["Some of these results are doubtful; see the notes after them."], "notes_on_the_results": {"doubts": ["In rev-vdW-DF2 1 of 5 starts of RuCl2(CO)3* on the clean face didn't stay as they were. The lowest of those became RuCl(CO)3* + Cl*, 0.22 eV below the given state, which may be short-lived.", "On PET-MAD 61 of 112 starts of RuCl2(CO)3* on the clean face broke up, so it may split as it lands. Its state is only the lowest that stayed whole."]}, "run_times": ["a search for a fragment's layers with the learned potential PET-MAD (82 atoms): 707 s on 16 vCPUs (AMD EPYC).", "anneals by molecular dynamics, and relaxations with a learned potential, and not DFT (72 atoms): 100 s on one shared H100.", "relaxations with a learned potential, and not DFT (72 atoms): 1 s on one shared H100.", "rev-vdW-DF2 relaxation of a slab in our DFT code, 4 runs (72 atoms): 32 to 37 s each on 16 vCPUs (AMD EPYC).", "rev-vdW-DF2 single point on a slab in our DFT code, with a search for lower electronic states, 4 runs (72 to 81 atoms): 24 to 403 s each on 16 vCPUs (AMD EPYC, Intel Xeon).", "a search for a fragment's poses with the learned potential PET-MAD (73 atoms): 841 s on 16 vCPUs (AMD EPYC).", "a search for a step's saddles with the learned potential PET-MAD, 2 runs (73 to 81 atoms): 927 to 1,497 s each on 16 vCPUs (AMD EPYC, Intel Xeon).", "a search for a fragment's poses among spectators with the learned potential PET-MAD (81 atoms): 772 s on 16 vCPUs (AMD EPYC).", "rev-vdW-DF2 search for a saddle and its ends in our DFT code, with the learned potential PET-MAD choosing the steps (81 atoms): 1,581 s on 16 vCPUs (Intel Xeon).", "r²SCAN+rVV10 single point on a slab in our DFT code, with a search for lower electronic states, 2 runs (72 to 81 atoms): 116 to 183 s each on 16 vCPUs (AMD EPYC).", "optB88-vdW single point on a slab in our DFT code, with a search for lower electronic states, 2 runs (72 to 81 atoms): 36 to 104 s each on 16 vCPUs (AMD EPYC, Intel Xeon).", "RPBE single point on a slab in our DFT code, with a search for lower electronic states, 2 runs (72 to 81 atoms): 41 to 54 s each on 16 vCPUs (AMD EPYC).", "rev-vdW-DF2 force constants of an adsorbate by finite differences in our DFT code, 2 runs (81 atoms): 513 to 756 s each on 16 vCPUs (AMD EPYC, Intel Xeon)."]}